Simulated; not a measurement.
{"formula": "Na3PuS4", "space_group": "P2/c", "property": "effective masses", "method": {"name": "r²SCAN without spin–orbit coupling or phonons, as the bare bands' conductivity masses, averaged over each edge's carriers at 300 K", "program": "The DFT code and BoltzTraP2 26.3.1", "known_error": "We have no test on magnets or on bands as narrow as its electrons', whose masses depend strongly on the functional, and whose real carriers often hop as small polarons."}, "notes": ["A carrier's mass is the harmonic mean over directions.", "The distance to the next band is the least at one k-point, among the states within 0.1 eV of the edge.", "The masses are averaged over magnetic domains.", "A density-of-states mass is that of one band with both spins which would hold as many carriers.", "The moments are held in their order, which a real crystal may have lost at 300 K. Another order, even of nearly the same energy, can halve or double a heavy mass.", "In reality an actinide's 5f bands are much changed by spin–orbit coupling and by correlation, which are left out, so the figures for any edge that is made of them are only a rough guide.", "Coordinates of k are in the reciprocal axes of the conventional cell.", "The remaining notes are on the crystal's structure and ground state.", "A partly filled 5f shell has several states in r²SCAN, and a calculation can end in one that is up to 0.1 eV per atom above the lowest, with another gap and another ranking of the magnetic orders.", "r²SCAN puts the filled 5f levels of plutonium too high and the empty ones too low, so the real gap may be much wider than r²SCAN's.", "r²SCAN can choose the wrong magnetic order, or give one to a crystal that really has none."], "caution": "Some of these results are doubtful; see the notes after them.", "values": {"electron_mass_mₑ": 3.7, "electron_masses_by_direction_mₑ": {"at 19° from the normal to the ab plane": 1.8, "along b": 7.1, "at 19° from a": 8.9}, "electron_density_of_states_mass_mₑ": 3.7, "effective_density_of_conduction_states_at_300_K_per_cm3": 1.8e+20, "conduction_bottom_at": "zone-boundary point k = (0.5, 0, 0)", "distance_to_the_next_conduction_band_of_its_spin_eV": 0.01, "distance_to_the_conduction_bottom_of_the_other_spin_eV": 1.28, "hole_mass_mₑ": 2.5, "hole_masses_by_direction_mₑ": {"along b": 1.4, "along [101]": 2.5, "at 2° from [10−1]": 14}, "hole_density_of_states_mass_mₑ": 3.1, "effective_density_of_valence_states_at_300_K_per_cm3": 1.4e+20, "valence_top_at": "Γ", "distance_to_the_next_valence_band_of_its_spin_eV": 0.01, "distance_to_the_valence_top_of_the_other_spin_eV": 0.28}, "structure": {"cell": {"a": 6.974, "b": 8.017, "c": 6.915, "beta": 110.32}, "sites": [["Na", "2e", 0, 0.1137, 0.25], ["Na", "2e", 0, 0.6303, 0.25], ["Na", "2f", 0.5, 0.8794, 0.25], ["Pu", "2f", 0.5, 0.3698, 0.25], ["S", "4g", 0.2632, 0.1468, 0.0269], ["S", "4g", 0.2803, 0.3939, 0.4989]], "relaxed_in": "r²SCAN", "starting_structure": "a calculated one from the Alexandria database"}, "ground_state": {"method": "r²SCAN", "program": "dft", "energy_above_hull_meV_per_atom": 72, "magnetic_order": "ferromagnetic", "kind_of_order_is_decided_in_this_method": false}, "notes_on_the_results": {"notes": ["HSE06 puts the conduction bottom at zone-boundary point k = (0.5, 0.5, 0), so the electrons' masses may differ from these.", "The gap of these bands, 0.32 eV, is well under HSE06's, 0.79, so their edges may be other states than the real ones, or have other shapes.", "The remaining notes are on the crystal's structure and ground state.", "The ground state's moments on plutonium are the spins alone, without the orbital moments that spin–orbit coupling brings. The real moments on plutonium, and their order, may be quite different, or they may vanish.", "The magnetic order is undecided, since an order that lay near or below parallel spins in rougher runs has no final run on this structure."]}, "run_times": {"this_property": ["r²SCAN single point with band energies, 6 runs (16 atoms, 120 k-points, spin-polarised): from 8.2 min (bands at 85 k-points) to 11 min (bands at 270 k-points) on 16 vCPUs (Intel Xeon), summing to 57 min.", "BoltzTraP2, band interpolation and Boltzmann transport (16 atoms, 13 bands, 614 irreducible k-points): 11 s on 4 vCPUs (AMD EPYC).", "Together these used 15 vCPU-hours."]}}